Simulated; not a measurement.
{"formula": "Fr2RbAt3", "space_group": "P-3m1", "property": "spin–orbit splittings at the band edges", "method": {"name": "r²SCAN with spin–orbit coupling", "program": "dft", "known_error": "In our tests on 11 semiconductors with no atom heavier than tellurium, r²SCAN's split-off energies were typically 5% under the measured ones (in Carrier and Wei, arXiv:cond-mat/0403409), while its gaps are usually too narrow, and its spin splittings have had only one test against measurement (Sakano et al., arXiv:1205.3005)."}, "notes": ["The bands, and so the gap, were made self-consistent with spin–orbit coupling, with no atom moved.", "The crystal has an inversion, which with time reversal keeps every level twofold, so no band's spins are split.", "The remaining notes are on the crystal's structure and ground state.", "Nearly all the compounds of At and Fr from which the hull is built are copies of like elements' compounds, so a missing competing phase is likelier than usual.", "Spin–orbit coupling, left out unless a result names it, is strong in At. In our r²SCAN tests it raised four astatides' formation energies by 0.2 eV per At atom, lowered KAtF₄'s by as much, and narrowed the astatides' gaps by up to 0.9 eV.", "The gap in r²SCAN+rVV10 is typically 20 to 30% too narrow, by our tests.", "With spin–orbit coupling a gap in r²SCAN+rVV10 is usually too narrow, so it needn't be nearer the real one than the gap without."], "caution": "Some of these results are doubtful; see the notes after them.", "values": {"r²SCAN_gap_without_the_coupling_eV": 3.47, "r²SCAN_gap_with_the_coupling_eV": 2.64, "valence_top_at": "Γ", "conduction_bottom_at": "Γ", "valence_spin_splitting_meV": 0, "valence_spin_splitting_coefficient_α_eV_Å": 0, "conduction_spin_splitting_meV": 0, "conduction_spin_splitting_coefficient_α_eV_Å": 0}, "structure": {"cell": {"a": 5.5, "c": 13.609}, "sites": [["Fr", "2d", "1/3", "2/3", 0.3245], ["Rb", "1a", 0, 0, 0], ["At", "1b", 0, 0, 0.5], ["At", "2d", "1/3", "2/3", 0.8512]], "relaxed_in": "r²SCAN+rVV10", "starting_structure": "a guess, made by putting other elements into another crystal's structure, with its cell estimated from like compounds, by learned potentials and a fit to DFT's volumes"}, "ground_state": {"method": "r²SCAN+rVV10", "program": "dft", "energy_above_hull_meV_per_atom": 42, "magnetic_order": "none"}, "notes_on_the_results": {"notes": ["Without the coupling, the valence edge at Γ has three levels within 19 meV. With it, the second pair of levels there lies 18 meV lower than the first, and the third 357 meV lower. The closest fit to one threefold level has a split-off energy of 348 meV. That doesn't count as a value, since without the coupling another level lies only 262 meV beyond them, and may be among those pairs.", "Without the coupling, the conduction edge isn't a threefold level that lies clear of the other bands, so it gets no split-off energy."]}, "run_times": {"this_property": ["r²SCAN single point, 2 runs (6 atoms): 9 s (36 k-points) and 28 s (144 k-points) on 4 vCPUs (Intel Xeon).", "r²SCAN single point with band energies, 2 runs (6 atoms, 36 k-points): 16 s (bands at 3 k-points) and 30 s (bands at 33 k-points) on 4 vCPUs (Intel Xeon).", "r²SCAN+SOC single point with band energies (6 atoms, 36 k-points, with a search for the band edges over many further k-points): 2.1 min on 16 vCPUs (Intel Xeon).", "Together these used 40 vCPU-minutes."]}}